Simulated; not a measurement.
{"material": "amorphous C₆₅B₃₅ at 3.013 g/cm³", "family": "covalent amorphous films", "design": {"base": "C", "second": "B", "second_percent": 35, "third": null, "third_percent": 0, "fourth": null, "fourth_percent": 0, "packing": 98}, "nominal_atomic_percent": {"B": 35.0, "C": 65.0}, "method": "One cell of this glass, which learned potentials quenched from the melt and DFT then relaxed. One cell's values scatter about the glass's. Springs hindered gas molecules from forming while it was hot, and where there is Si they also hinder any O from bonding to C or H. The density is an input. So fast a quench leaves far more dangling bonds than a real film has, and the composition may really crystallise or unmix. VASP then calculated the cells in r²SCAN+rVV10 at one k-point, without spin. A cell counts as relaxed if no force is over 0.15 eV/Å. A learned potential proposes how the ions follow a strain or a field, and directions in which it slides are pinned. That can leave one cell's modulus a fifth too high. The moduli are Voigt's averages, an upper bound. Neighbours are counted within 0.4 Å of the sum of their covalent radii but not across four-membered rings, and their means are over the atoms other than hydrogen. The mean bond length averages each kind of bond's median, and leaves out bonds to hydrogen. The formation energy is from the elements' crystals and molecules, whose runs had their own cutoff and k-meshes, with no correction. The electrons' responses are plain r²SCAN's. The spectrum is of independent electrons on a finer mesh, with the empty bands raised by HSE06's shift. The index is at 633 nm, from ε∞ in a finite field, with that spectrum's dispersion. A defect's absorption can pull a cell's index below √ε∞.", "check_against_measurements": {"summary": "Against measurements on deposited films, at their measured densities, this method's mean error, and its root-mean-square error in a change, were: Young's modulus 15% high and 31% (9 cases, and 4 with no value); index 31% high and 76% (10 cases, and 7 with no value); dielectric constant κ 4% low and 23% (13 cases, and 1 with no value). Over amorphous materials of all sorts, they were 1% high and 2% for 50 bond lengths, and 1% high and 13% for 53 coordination numbers. The index did no better than predicting no change. No formation energy or thermal conductivity was compared.", "properties": {"Young's modulus": {"bar": "missed, with an error in a change of 31%, against a bar of 22% and 143% for predicting no change", "least_change_taken_as_resolved": "37%"}, "dielectric constant κ": {"bar": "missed, with an error in a change of 23%, against a bar of 15% and 40% for predicting no change", "least_change_taken_as_resolved": "27%"}, "mean bond length": {"bar": "missed, with an error in a change of 2.7% among films, against a bar of 2% and 22% for predicting no change", "least_change_taken_as_resolved": "4%"}, "mean coordination number": {"bar": "missed, with an error in a change of 13% (15% among films), against a bar of 10% and 69% for predicting no change", "least_change_taken_as_resolved": "17%"}}, "failed": {"refractive index": "an error in a change of 76%, against a bar of 3.5% and 18% for predicting no change"}}, "atoms_in_the_cell": {"B": 34, "C": 64}, "density_g_per_cm3": 3.013, "youngs_modulus_gpa": 540.676, "mean_coordination": 4.143, "mean_bond_length_angstrom": 1.592, "formation_energy_ev_per_atom": 0.491, "pressure_gpa": 19.231, "bulk_modulus_gpa": 344.772, "shear_modulus_gpa": 218.256, "hse06_gap_between_levels_at_gamma_ev": 0.631, "failures": ["It gave no response to a field. Its ε∞ was very uneven or far too large, as a level in the gap can make it, and is left out."], "structure_from_the_learned_potential": {"cubic_cell_side_angstrom": 8.555, "positions_angstrom": {"B": [[0.385, 6.538, 5.411], [6.117, 3.583, 8.484], [7.269, 6.852, 6.86], [5.277, 5.183, 4.275], [2.482, 5.338, 6.309], [1.24, 3.731, 8.48], [1.305, 0.423, 8.021], [5.287, 0.322, 1.064], [0.088, 5.002, 7.285], [3.216, 8.507, 3.572], [1.592, 3.011, 2.223], [4.817, 4.754, 6.279], [7.377, 7.044, 1.893], [4.749, 5.634, 8.372], [2.76, 4.78, 4.326], [5.213, 7.253, 6.237], [1.627, 6.84, 7.772], [3.525, 3.357, 6.31], [2.373, 1.126, 6.764], [3.275, 2.881, 4.576], [6.125, 8.028, 8.172], [5.527, 5.591, 2.075], [1.463, 1.332, 4.288], [3.189, 8.241, 5.943], [7.787, 3.504, 2.794], [7.434, 1.409, 8.046], [7.703, 0.145, 4.963], [4.369, 3.18, 2.441], [5.128, 2.178, 0.314], [3.708, 7.891, 8.29], [0.076, 3.025, 4.49], [0.705, 0.063, 1.547], [4.756, 3.324, 5.187], [5.405, 0.183, 4.418]], "C": [[6.817, 5.457, 1.37], [1.614, 7.402, 1.888], [0.481, 0.107, 4.035], [3.068, 7.732, 2.151], [6.538, 2.364, 4.742], [4.291, 3.963, 3.811], [6.33, 8.309, 2.164], [8.345, 7.4, 0.713], [7.929, 2.229, 0.722], [2.248, 5.522, 3.06], [3.568, 4.711, 7.401], [4.71, 0.107, 5.79], [5.665, 2.768, 1.561], [1.084, 5.948, 6.664], [2.917, 3.775, 8.475], [5.002, 1.273, 6.67], [5.868, 1.022, 8.048], [0.577, 2.318, 3.225], [2.97, 1.509, 3.691], [7.672, 7.78, 8.007], [1.923, 4.567, 1.974], [2.21, 3.75, 5.442], [2.49, 8.123, 7.378], [6.418, 4.628, 6.349], [7.189, 3.556, 4.264], [7.349, 7.197, 5.371], [8.482, 0.793, 6.146], [8.222, 6.156, 3.025], [6.769, 4.842, 4.836], [3.747, 0.081, 1.093], [4.96, 7.1, 7.844], [3.098, 4.484, 1.157], [1.169, 1.572, 5.877], [7.115, 5.434, 7.361], [3.621, 1.958, 7.077], [5.791, 2.386, 5.977], [6.384, 5.077, 0.032], [7.098, 1.024, 2.714], [4.092, 5.433, 1.339], [1.215, 7.389, 4.35], [0.325, 3.517, 7.164], [4.949, 6.477, 3.147], [7.662, 2.849, 7.557], [6.587, 1.121, 4.116], [8.467, 0.3, 7.436], [4.615, 6.067, 5.441], [5.447, 7.788, 3.255], [6.427, 3.282, 6.926], [3.071, 2.23, 2.324], [1.092, 6.548, 0.676], [0.821, 2.475, 0.83], [0.054, 0.85, 2.781], [1.561, 1.235, 0.689], [2.66, 7.534, 4.713], [0.786, 5.042, 1.042], [2.989, 1.417, 1.033], [3.582, 6.343, 2.487], [0.931, 3.1, 5.834], [1.149, 6.582, 3.097], [8.086, 4.94, 2.022], [7.036, 2.383, 1.933], [7.675, 6.01, 4.501], [3.624, 2.366, 8.511], [3.225, 6.234, 5.23]]}}, "structure_relaxed_by_dft": {"cubic_cell_side_angstrom": 8.555, "positions_angstrom": {"B": [[0.429, 6.424, 5.392], [5.976, 3.645, 0.024], [7.242, 6.91, 6.952], [5.218, 5.259, 4.293], [2.47, 5.252, 6.213], [1.296, 3.713, 8.498], [1.322, 0.468, 7.983], [5.268, 0.08, 0.998], [0.143, 4.957, 7.418], [3.505, 8.498, 3.553], [1.714, 3.032, 2.359], [4.896, 5.143, 6.633], [7.349, 7.056, 1.999], [4.95, 5.696, 0.064], [2.784, 4.678, 4.256], [5.604, 7.363, 5.515], [1.585, 6.86, 7.778], [3.494, 3.201, 6.226], [2.368, 1.033, 6.639], [3.228, 2.856, 4.55], [6.082, 8.028, 8.097], [5.947, 5.857, 2.344], [1.468, 1.326, 4.166], [3.28, 8.237, 5.902], [7.801, 3.469, 2.756], [7.338, 1.19, 8.067], [7.651, 0.163, 4.96], [4.336, 3.325, 2.316], [5.06, 2.099, 0.325], [3.655, 7.894, 8.285], [0.008, 3.074, 4.47], [0.694, 0.072, 1.591], [4.737, 3.205, 5.089], [5.306, 0.285, 4.409]], "C": [[6.911, 5.373, 1.461], [1.619, 7.426, 1.934], [0.464, 0.109, 4.095], [3.072, 7.704, 2.15], [6.531, 2.397, 4.77], [4.284, 3.948, 3.808], [6.27, 8.331, 2.216], [8.316, 7.468, 0.833], [7.847, 2.243, 0.529], [2.291, 5.521, 3.048], [3.526, 4.552, 7.231], [4.759, 0.105, 5.821], [5.609, 2.852, 1.452], [1.101, 5.891, 6.684], [2.939, 3.721, 8.418], [5.008, 1.275, 6.674], [5.774, 1.004, 8.003], [0.555, 2.351, 3.154], [2.981, 1.484, 3.677], [7.662, 7.892, 8.141], [1.933, 4.527, 1.966], [2.159, 3.733, 5.403], [2.483, 8.112, 7.361], [6.424, 4.694, 6.443], [7.14, 3.587, 4.268], [7.205, 7.252, 5.423], [8.422, 0.792, 6.129], [8.261, 6.14, 3.074], [6.744, 4.864, 4.896], [3.696, 0.068, 1.091], [4.949, 7.115, 8.129], [3.142, 4.41, 1.135], [1.12, 1.537, 5.857], [7.219, 5.47, 7.476], [3.601, 1.882, 7.022], [5.779, 2.436, 6.009], [6.429, 5.081, 0.138], [7.043, 1.061, 2.683], [3.936, 5.484, 1.215], [1.239, 7.399, 4.391], [0.328, 3.415, 7.173], [4.894, 6.436, 3.127], [7.649, 2.844, 7.649], [6.563, 1.151, 4.115], [8.515, 0.261, 7.403], [4.656, 6.151, 5.519], [5.243, 7.861, 3.325], [6.368, 3.318, 7.046], [3.072, 2.242, 2.334], [1.083, 6.564, 0.707], [0.771, 2.396, 0.618], [0.013, 0.893, 2.79], [1.523, 1.208, 0.76], [2.697, 7.503, 4.679], [0.82, 5.054, 1.064], [2.98, 1.415, 1.035], [3.583, 6.286, 2.4], [0.876, 3.072, 5.789], [1.175, 6.584, 3.117], [8.17, 4.905, 2.071], [6.99, 2.408, 1.861], [7.759, 5.956, 4.576], [3.574, 2.313, 8.463], [3.262, 6.328, 5.265]]}}, "run_times": ["melt and quenches on learned NEPs in LAMMPS, and an anneal on PET-MAD-S 1.6, 6 runs (97 to 102 atoms): 3,871 to 6,627 s each on 4 vCPUs (AMD EPYC, Intel Xeon).", "r²SCAN+rVV10 relaxation in VASP, 6 runs (97 to 102 atoms): 525 to 826 s each on 16 vCPUs (AMD EPYC).", "r²SCAN response to a field in VASP, 4 runs (97 to 102 atoms): 493 to 1,348 s each on 16 vCPUs (AMD EPYC, Intel Xeon).", "r²SCAN+rVV10 force constants in VASP, 4 runs (97 to 102 atoms): 399 to 829 s each on 16 vCPUs (AMD EPYC, Intel Xeon).", "r²SCAN+rVV10 elastic constants in VASP, with no result, 2 runs: 364 to 367 s each on 16 vCPUs (AMD EPYC).", "HSE06 levels in VASP, 4 runs (97 to 102 atoms): 47 to 61 s each on 16 vCPUs (AMD EPYC).", "r²SCAN optical spectrum in VASP, 4 runs (97 to 102 atoms): 114 to 305 s each on 16 vCPUs (AMD EPYC, Intel Xeon).", "r²SCAN+rVV10 elastic constants in VASP, 4 runs (98 to 102 atoms): 736 to 1,743 s each on 16 vCPUs (AMD EPYC)."]}